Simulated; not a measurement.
{"property": "XPS core-level shifts at a defect", "host": "monoclinic HfO₂", "formula": "HfO2", "space_group": "P2_1/c", "defect": "Zr on a site of Hf next to an interstitial H", "symbol": "Zr_Hf–H_i(-1)", "charge": -1, "series": ["Core-level shifts of Zr in monoclinic HfO₂", "Core-level shifts of the host's atoms around a guest on a site of Hf next to an interstitial H in monoclinic HfO₂"], "method": "Every value is calculated by DFT, and not measured, in the plane-wave PAW program VASP 6.6.1. The cell has 144 sites, on a lattice from r²SCAN in our DFT code, with one mean-value k-point, a cutoff of 410 eV and the PAW files H, Hf_sv_GW, O and Zr_sv. The start is the lowest state of this charge in an earlier search of many sites, shapes and spins, in r²SCAN and HSE06. Its relaxation is in the meta-GGA r²SCAN, as a closed shell. That state's bonds, charges and core levels are used to choose at most three atoms, within 5.5 Å of the defect. On that structure, r²SCAN, the screened hybrid HSE06 and the GGA PBEsol give each one's binding energy as the difference of two total energies (ΔSCF), without and with a whole core hole. Its electron leaves the cell, the valence electrons relax, and the atoms and the other core electrons are held. The hole has no spin, and there is no spin–orbit coupling. Such an energy holds a constant of the PAW file, so only its shift is given, from a reference in the same supercell. Our own code aligns each cell with the perfect one by its far atoms' core levels, and takes out the potential of a charged defect's images, as Kumagai and Oba's point charges (Phys. Rev. B 89, 195205) in the crystal's calculated static permittivity. Bader charges are from critic2, with the smooth valence density summed in the whole density's basins, so they can differ from all-electron ones. The warm-ups start from neutral atoms' density, which in a charged cell draws a harmless warning from VASP's mixer (BRMIX).", "definitions": "A positive shift is to a higher binding energy. It's that between two peaks of one sample, with one Fermi level, in the limit of few defects. A defect that moves the Fermi level also moves all the peaks together, which isn't counted. A charged defect's own potential is counted, with no screening by free carriers or by a nearby defect of the other sign. The initial-state part is from the Kohn–Sham core level in the ground state, and the screening part is the rest, which is negative where the electrons screen the hole better than at the reference. The final state is the one that an SCF with a closed shell reached, and there are no satellites, widths or intensities. Few atoms lie beside a dilute defect, so a shift doesn't show that its peak could be seen. A small v is a vacancy.", "lab_check": "This method missed its lab check, whose mark was a mean miss of 25%. On 36 shifts of a host's atom with one or two known bonds changed, r²SCAN's mean miss was 0.63 eV, or 56% of the measured shifts' mean size (59% in HSE06 and 52% in PBEsol). Of the 34 that were measured at 0.3 eV or more, it gave 33 the right sign and 1 almost no shift, but it gave the smaller shift of Si–H in silicon the wrong sign. All are lines of O, C, Si, Ge or As, so no metal's line was checked, and none was measured at a lone defect in a bulk crystal. They are of the same bond at a surface, at an interface or in a film, where its strain, screening and charge differ. Our shift was too large in 13 of the 14 where our defect was charged (mostly O–H), and too small in 15 of the 22 where it was neutral. On 6 shifts between two forms of a guest, mostly in heavily doped or implanted samples, r²SCAN's mean miss was 2.55 eV (89%), with every sign right. Most of that miss is from two shifts in SiO₂ between forms of opposite charge, which it made about 2.5 times too large.", "known_error": "In our tests in r²SCAN, a cell about twice as large moved 35 shifts at 16 charged defects by a mean 0.02 eV (1.5% of their mean size) and at most 0.08, and 12 shifts at 6 neutral ones by a mean 0.04 eV (6%) and at most 0.15, at a deep defect in silicon. A cutoff of 600 eV with harder PAW files for the light elements moved 20 shifts by a mean 0.01 eV (0.7%). Like atoms' core levels in the perfect cells differ by up to 0.04 eV, and mostly by under 0.01, so a shift of under 0.1 eV means little. Searching 61 defects again, with three times the random moves, found a lower state at 7 of their 183 stable charges (4%).", "notes": ["H has no core level.", "In our tests on a few gas molecules, this PAW file for Hf, with its frozen core, made Hf 4f shifts from the HfO₂ molecule's line about 0.3 eV (19%) larger than all-electron ΔSCF's in PySCF."], "lines": [{"line": "Zr 3d", "atom": "Zr2", "which": "the defect's own Zr", "neighbours_in_r²SCAN": "1 H at 1.98 Å and 7 O at 2.07 to 2.35 Å", "Bader_charge_in_r²SCAN_e": 2.58, "against": "the line of Zr_Hf(0) in the same crystal", "shift_eV": {"r²SCAN": -0.61, "HSE06": -0.68, "PBEsol": -0.6}, "agreement_between_methods": "The three methods agree on the sign. They span 0.08 eV, or 13% of their mean size.", "parts_in_r²SCAN_eV": {"initial_state": -0.44, "screening": -0.17}, "alignment_and_images_included_in_r²SCAN_eV": -0.17, "reference_sites_in_r²SCAN": [{"neighbours": "7 O at 2.05 to 2.26 Å", "Bader_charge_e": 2.66}]}, {"line": "O 1s", "atom": "O7", "which": "the O whose bonds the defect changes most, or one of several such, which is on or near a site of its own, 2.2 Å from the nearest part of the defect", "neighbours_in_r²SCAN": "3 Hf at 2.09 to 2.29 Å and 1 Zr at 2.26 Å", "Bader_charge_in_r²SCAN_e": -1.34, "against": "the line of O on the same kind of site in the perfect crystal", "shift_eV": {"r²SCAN": -0.58, "HSE06": -0.59, "PBEsol": -0.54}, "shift_from_the_mean_line_of_all_its_sites_eV": {"r²SCAN": -0.33, "HSE06": -0.33, "PBEsol": -0.3}, "agreement_between_methods": "The three methods agree on the sign. They span 0.05 eV, or 9% of their mean size.", "parts_in_r²SCAN_eV": {"initial_state": -0.51, "screening": -0.07}, "alignment_and_images_included_in_r²SCAN_eV": -0.15, "reference_sites_in_r²SCAN": [{"is_this_atom's": true, "share": 0.5, "neighbours": "4 Hf at 2.14 to 2.25 Å", "Bader_charge_e": -1.35, "shift_from_the_mean_eV": 0.24}, {"share": 0.5, "neighbours": "3 Hf at 2.04 to 2.14 Å", "Bader_charge_e": -1.29, "shift_from_the_mean_eV": -0.24}]}, {"line": "Hf 4f", "atom": "Hf3", "which": "the Hf whose bonds the defect changes most, or one of several such, which is on or near a site of its own, 2.0 Å from the nearest part of the defect", "neighbours_in_r²SCAN": "1 H at 2.00 Å and 7 O at 2.05 to 2.30 Å", "Bader_charge_in_r²SCAN_e": 2.58, "against": "the line of Hf in the perfect crystal", "shift_eV": {"r²SCAN": -0.52, "HSE06": -0.55, "PBEsol": -0.51}, "agreement_between_methods": "The three methods agree on the sign. They span 0.04 eV, or 8% of their mean size.", "parts_in_r²SCAN_eV": {"initial_state": -0.36, "screening": -0.16}, "alignment_and_images_included_in_r²SCAN_eV": -0.15, "reference_sites_in_r²SCAN": [{"neighbours": "7 O at 2.04 to 2.25 Å", "Bader_charge_e": 2.65}]}], "structure_in_r²SCAN": {"shape": "One H lies between the sites, with 1 Zr at 1.98 Å, 1 Hf at 2.00 Å and 4 O at 2.14 to 2.25 Å. One Zr lies on a 7-fold site of Hf, with 1 H at 1.98 Å and 7 O at 2.07 to 2.35 Å. Those two atoms are 1.98 Å apart.", "largest_force_eV_per_Å": 0.02, "triplet_above_the_closed_shell_at_this_structure_and_k_point_eV": 3.97, "nearest_and_most_shifted_atoms": {"columns": "atom, x, y and z (Å from the defect's middle), Bader charge (e), and initial-state shift (eV; Hf 4f, O 1s and Zr 3d) from its own site in the perfect crystal, or for one of the defect's own atoms from its reference", "rows": ["H1 0.013 0.960 0.246 -0.49 –", "Zr2 -0.013 -0.959 -0.246 +2.58 -0.44", "Hf3 -0.473 1.059 2.184 +2.58 -0.36", "O4 1.359 0.219 -1.247 -1.28 -0.38", "O5 1.683 -2.187 0.000 -1.29 -0.27", "O6 0.636 -0.609 1.734 -1.28 -0.13", "O7 -1.842 -0.039 0.712 -1.34 -0.51", "O8 -1.203 2.625 0.902 -1.34 -0.27", "O9 -1.158 -0.007 -1.946 -1.35 -0.11", "O10 -0.706 -2.538 -1.730 -1.36 -0.31", "O11 -1.154 -2.667 0.894 -1.35 -0.33", "Hf12 -2.222 1.484 -0.718 +2.64 -0.19", "O13 1.675 2.978 -0.058 -1.30 -0.14", "O14 -0.662 2.609 -1.728 -1.35 -0.21", "O15 1.257 2.123 2.526 -1.30 -0.16", "Hf16 2.871 1.489 -0.792 +2.64 -0.19", "Hf17 -2.710 -1.538 1.878 +2.64 -0.43", "O18 -2.054 -0.056 3.281 -1.35 -0.30", "Hf19 -2.721 3.665 1.873 +2.64 -0.31"]}, "references": {"Zr_Hf(0)": "One Zr lies on a 7-fold site of Hf, with 7 O at 2.05 to 2.26 Å."}, "primitive_cell_Å": ["5.1136 0.0000 -0.0068", "0.0000 5.1816 0.0000", "-0.8647 0.0000 5.2237"], "supercell_matrix": [[-1, 2, -1], [1, 2, 1], [2, -1, -1]], "nearest_image_Å": 12.4}, "run_times": ["r²SCAN relaxation in VASP, with core levels and a triplet's single point, 2 runs (144 to 145 atoms): 491 to 744 s each on 16 vCPUs (AMD EPYC, Intel Xeon).", "r²SCAN relaxation of the perfect cell in VASP, with core levels and Bader charges (144 atoms): 341 s on 16 vCPUs (AMD EPYC).", "r²SCAN single point in VASP, and its Bader charges in critic2, 3 runs (144 to 145 atoms): 203 to 279 s each on 16 vCPUs (AMD EPYC, Intel Xeon).", "r²SCAN single points without a core hole and with each, in VASP, from a semilocal warm-up, 4 runs (144 to 145 atoms): 433 to 946 s each on 16 vCPUs (AMD EPYC, Intel Xeon).", "HSE06 single point without a core hole, in VASP, from a semilocal warm-up, 3 runs (144 to 145 atoms): 1,096 to 2,156 s each on 16 vCPUs (AMD EPYC, Intel Xeon).", "HSE06 single point with a core hole, in VASP, from a semilocal warm-up, 7 runs (144 to 145 atoms): 1,254 to 2,156 s each on 16 vCPUs (AMD EPYC, Intel Xeon).", "PBEsol single points without a core hole and with each, in VASP, from a semilocal warm-up, 4 runs (144 to 145 atoms): 370 to 549 s each on 16 vCPUs (AMD EPYC).", "PBEsol single point without a core hole, in VASP, from a semilocal warm-up (144 atoms): 222 s on 16 vCPUs (AMD EPYC)."]}